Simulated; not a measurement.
{"material": "amorphous Mg₂Ta₂O₇ on monolayer WS₂", "family": "amorphous insulators on monolayer channels", "design": {"channel": "WS2", "host": "Ta", "guest": "Mg", "share": 0.5, "nitrogen": 0}, "what": "one cell of amorphous Mg₂Ta₂O₇", "formula": "Mg20Ta20O70", "method": "Quenched from the melt with the learned potential PET-MAD, which also gave the vibrations, and relaxed with its cell in r²SCAN (our DFT code). The gap with vibrations is from one snapshot, so its difference from the gap at rest is noisy. A gap is at Γ. It passes over one filled level for every 20 anions, and up to as many empty ones that are spread over fewer than ten atoms. The optical permittivity is from r²SCAN in VASP.", "check_against_measurements": {"summary": "This method failed its check, against 20 barriers for holes by photoemission on MoS₂ and WS₂ of one or more layers. A change of insulator was 1.31 eV off (root mean square), where 0.5 was allowed and predicting no change gives 1.28. The values were 1.0 eV off, and the worst, one each of TiO₂ and ZnO, 2.5 eV. Three changes of channel on silica were 0.95 eV off, against 0.57. Six conduction edges by internal photoemission were from 0.4 eV too low to 1.4 eV too high. These figures are from before hydrogen was tethered to the anions in the melt. The channel's gap, which the barrier for electrons subtracts, is unchecked, as are the density, the permittivity and the bonds.", "properties": {}}, "caveats": ["By our own rule, a cell is partly crystallised if its cations' strongest Bragg peak is over half a perfect crystal's. Glassy ones have 0.15 to 0.4 of it, and some lie between.", "The hybrid's gaps of these glasses can miss those of real films by about 2 eV either way. Silica's is 9.9 eV against a measured 8.9 (Afanas'ev and Stesmans, 2000)."], "quench_ps": 13.8, "partly_crystallised": false, "density_g_cm3": 5.901, "optical_permittivity_zz": 3.499, "gap_ev": {"r2scan": 4.399, "hse06": 5.501, "dielectric_dependent_pbe0": 6.614, "dielectric_dependent_pbe0_with_vibrations": 6.253}, "cations": {"Mg": {"anions_around": 5.05, "median_bond_angstrom": 2.052}, "Ta": {"anions_around": 5.5, "median_bond_angstrom": 1.961}}, "largest_force_left_ev_angstrom": 0.03, "structure_from_learned_potential": {"lattice_angstrom": [[11.401, 0.0, 0.0], [0.0, 11.401, 0.0], [0.0, 0.0, 11.401]], "sites_fractional": [["O", 0.3734, 0.2443, 0.5246], ["Mg", 0.686, 0.687, 0.6583], ["O", 0.1672, 0.4452, 0.9265], ["O", 0.4177, 0.7278, 0.0712], ["Mg", 0.0786, 0.3098, 0.3151], ["O", 0.6741, 0.0947, 0.9479], ["Mg", 0.8968, 0.382, 0.1495], ["O", 0.5145, 0.5465, 0.9196], ["O", 0.9205, 0.7707, 0.1493], ["Ta", 0.3442, 0.3443, 0.3939], ["O", 0.5704, 0.5516, 0.1886], ["Ta", 0.0338, 0.0041, 0.3937], ["O", 0.1416, 0.0548, 0.1014], ["Ta", 0.9184, 0.2617, 0.8662], ["O", 0.989, 0.2811, 0.589], ["O", 0.2441, 0.6063, 0.244], ["O", 0.0719, 0.218, 0.8763], ["Ta", 0.4071, 0.6217, 0.1995], ["Mg", 0.4253, 0.3824, 0.0093], ["O", 0.062, 0.568, 0.6515], ["O", 0.3518, 0.5139, 0.4846], ["Mg", 0.1923, 0.5936, 0.4098], ["Mg", 0.2809, 0.8865, 0.562], ["O", 0.4333, 0.5009, 0.7077], ["Ta", 0.6765, 0.2301, 0.0433], ["O", 0.3737, 0.0371, 0.0012], ["O", 0.0475, 0.8329, 0.6995], ["O", 0.5735, 0.3326, 0.663], ["Mg", 0.5081, 0.8555, 0.4379], ["Ta", 0.0236, 0.723, 0.578], ["O", 0.6958, 0.4702, 0.3597], ["O", 0.4748, 0.8651, 0.9035], ["Ta", 0.8579, 0.1915, 0.5815], ["O", 0.8432, 0.9899, 0.0983], ["O", 0.3989, 0.7603, 0.5373], ["Ta", 0.7241, 0.9865, 0.2107], ["O", 0.2885, 0.2212, 0.2901], ["Ta", 0.9176, 0.8174, 0.8129], ["O", 0.924, 0.4087, 0.8186], ["Ta", 0.1755, 0.5028, 0.0848], ["O", 0.5216, 0.703, 0.7333], ["Mg", 0.4557, 0.9028, 0.0892], ["Ta", 0.2841, 0.1147, 0.1217], ["O", 0.2829, 0.2652, 0.0344], ["O", 0.5931, 0.5867, 0.5235], ["O", 0.2174, 0.3526, 0.7109], ["O", 0.002, 0.8656, 0.9422], ["Ta", 0.2373, 0.2838, 0.8612], ["Ta", 0.4406, 0.6956, 0.8811], ["O", 0.8197, 0.1856, 0.7505], ["O", 0.4254, 0.9937, 0.4912], ["O", 0.4065, 0.4422, 0.2674], ["O", 0.7974, 0.9331, 0.8007], ["Mg", 0.1059, 0.4035, 0.5934], ["O", 0.3651, 0.0071, 0.2232], ["O", 0.4798, 0.7199, 0.3151], ["O", 0.0853, 0.3882, 0.1586], ["O", 0.9179, 0.0451, 0.5277], ["O", 0.4034, 0.3321, 0.8484], ["O", 0.8498, 0.9691, 0.3322], ["O", 0.6729, 0.8132, 0.541], ["O", 0.1709, 0.7438, 0.5118], ["O", 0.5304, 0.3193, 0.39], ["Mg", 0.6338, 0.6383, 0.3403], ["O", 0.7292, 0.3426, 0.173], ["O", 0.3411, 0.5142, 0.0678], ["Mg", 0.0104, 0.9287, 0.1065], ["Ta", 0.3928, 0.0024, 0.8253], ["Mg", 0.7372, 0.915, 0.9723], ["O", 0.0613, 0.8948, 0.277], ["O", 0.8666, 0.5295, 0.0768], ["O", 0.528, 0.297, 0.112], ["O", 0.9267, 0.833, 0.4822], ["O", 0.6593, 0.1315, 0.188], ["O", 0.8544, 0.2569, 0.0186], ["Mg", 0.1366, 0.5882, 0.8214], ["Ta", 0.8629, 0.5239, 0.401], ["Mg", 0.3878, 0.3383, 0.6686], ["Ta", 0.5791, 0.4384, 0.7967], ["O", 0.7018, 0.5311, 0.7517], ["O", 0.1798, 0.3963, 0.4266], ["O", 0.6445, 0.9411, 0.3645], ["O", 0.0095, 0.6165, 0.415], ["O", 0.2908, 0.6681, 0.8401], ["O", 0.1801, 0.0001, 0.4681], ["O", 0.2822, 0.1327, 0.8141], ["O", 0.6445, 0.335, 0.9129], ["O", 0.9757, 0.6472, 0.8561], ["Mg", 0.8824, 0.5452, 0.726], ["Mg", 0.3199, 0.0653, 0.3834], ["Mg", 0.6879, 0.0634, 0.7693], ["Ta", 0.5868, 0.3934, 0.2484], ["O", 0.0379, 0.147, 0.3254], ["O", 0.7985, 0.6692, 0.3424], ["O", 0.3094, 0.9123, 0.7285], ["O", 0.6278, 0.8929, 0.1155], ["O", 0.7016, 0.0564, 0.5827], ["O", 0.9282, 0.3978, 0.3206], ["Mg", 0.5151, 0.1158, 0.5674], ["Mg", 0.9421, 0.7661, 0.3153], ["O", 0.5157, 0.07, 0.739], ["O", 0.8582, 0.7113, 0.6738], ["Mg", 0.6532, 0.3983, 0.5175], ["Ta", 0.9193, 0.6685, 0.0242], ["Ta", 0.445, 0.6131, 0.5832], ["Ta", 0.767, 0.9328, 0.4859], ["O", 0.7962, 0.7503, 0.9355], ["O", 0.0936, 0.6358, 0.0496], ["O", 0.7592, 0.2662, 0.486], ["O", 0.8333, 0.4936, 0.5559]]}, "structure_after_r2scan": {"lattice_angstrom": [[11.317, -0.122, -0.029], [-0.122, 11.246, -0.292], [-0.029, -0.292, 11.562]], "sites_fractional": [["O", 0.3447, 0.25, 0.5056], ["Mg", 0.691, 0.6762, 0.6504], ["O", 0.1678, 0.4434, 0.9232], ["O", 0.4227, 0.7298, 0.0697], ["Mg", 0.0783, 0.3078, 0.2996], ["O", 0.6697, 0.0847, 0.9553], ["Mg", 0.894, 0.3862, 0.1429], ["O", 0.521, 0.5434, 0.9097], ["O", 0.9241, 0.7695, 0.1506], ["Ta", 0.3327, 0.3604, 0.3897], ["O", 0.5729, 0.5551, 0.1919], ["Ta", 0.0411, 0.0063, 0.3997], ["O", 0.1413, 0.0593, 0.1107], ["Ta", 0.9169, 0.2653, 0.8655], ["O", 0.9765, 0.2897, 0.599], ["O", 0.2451, 0.6103, 0.24], ["O", 0.0682, 0.2106, 0.8703], ["Ta", 0.4109, 0.6267, 0.1971], ["Mg", 0.4289, 0.3765, 0.0032], ["O", 0.0657, 0.5692, 0.6502], ["O", 0.341, 0.5245, 0.4831], ["Mg", 0.1899, 0.6004, 0.405], ["Mg", 0.2879, 0.897, 0.5646], ["O", 0.4379, 0.487, 0.6917], ["Ta", 0.6712, 0.2298, 0.044], ["O", 0.3709, 0.0364, 0.0025], ["O", 0.0501, 0.8383, 0.7036], ["O", 0.5591, 0.2999, 0.6548], ["Mg", 0.5094, 0.864, 0.4396], ["Ta", 0.0262, 0.7229, 0.5805], ["O", 0.6921, 0.4655, 0.3626], ["O", 0.4834, 0.865, 0.9072], ["Ta", 0.8484, 0.1911, 0.5865], ["O", 0.848, 0.9901, 0.1075], ["O", 0.4064, 0.7673, 0.5403], ["Ta", 0.7282, 0.9914, 0.2171], ["O", 0.2728, 0.239, 0.2767], ["Ta", 0.9263, 0.8201, 0.8198], ["O", 0.9257, 0.4139, 0.824], ["Ta", 0.1777, 0.5043, 0.0824], ["O", 0.5268, 0.699, 0.7342], ["Mg", 0.4566, 0.9114, 0.0916], ["Ta", 0.2852, 0.1243, 0.1253], ["O", 0.281, 0.2652, 0.0253], ["O", 0.5855, 0.5814, 0.5213], ["O", 0.2087, 0.3448, 0.7083], ["O", 0.0107, 0.8658, 0.9514], ["Ta", 0.2315, 0.2801, 0.8562], ["Ta", 0.4469, 0.6935, 0.8842], ["O", 0.8113, 0.1888, 0.7536], ["O", 0.4318, 0.0057, 0.4997], ["O", 0.4053, 0.4527, 0.2659], ["O", 0.8075, 0.9357, 0.8133], ["Mg", 0.106, 0.4025, 0.5872], ["O", 0.3709, 0.0262, 0.2269], ["O", 0.4814, 0.7286, 0.316], ["O", 0.0818, 0.3913, 0.1506], ["O", 0.9192, 0.0489, 0.5272], ["O", 0.3998, 0.3346, 0.8406], ["O", 0.8557, 0.9533, 0.3339], ["O", 0.6764, 0.799, 0.527], ["O", 0.1733, 0.7508, 0.5162], ["O", 0.5159, 0.3259, 0.3866], ["Mg", 0.633, 0.6438, 0.3539], ["O", 0.7224, 0.3566, 0.163], ["O", 0.3465, 0.5121, 0.0648], ["Mg", 0.0148, 0.929, 0.1167], ["Ta", 0.3951, 0.9985, 0.8302], ["Mg", 0.7384, 0.914, 0.9792], ["O", 0.0708, 0.8918, 0.2841], ["O", 0.8671, 0.5274, 0.0645], ["O", 0.5186, 0.2877, 0.1131], ["O", 0.9296, 0.8309, 0.4873], ["O", 0.6707, 0.1399, 0.1916], ["O", 0.8496, 0.2576, 0.0138], ["Mg", 0.1385, 0.5824, 0.8208], ["Ta", 0.862, 0.5206, 0.3973], ["Mg", 0.3751, 0.3235, 0.66], ["Ta", 0.5705, 0.4208, 0.7892], ["O", 0.6967, 0.5088, 0.7361], ["O", 0.1661, 0.4062, 0.4198], ["O", 0.6484, 0.9506, 0.3706], ["O", 0.0103, 0.6178, 0.4147], ["O", 0.2979, 0.6609, 0.8372], ["O", 0.1875, 0.011, 0.4747], ["O", 0.2864, 0.1284, 0.8089], ["O", 0.6304, 0.3248, 0.9119], ["O", 0.9811, 0.6487, 0.8548], ["Mg", 0.8843, 0.5403, 0.7227], ["Mg", 0.3299, 0.0864, 0.3958], ["Mg", 0.6921, 0.0547, 0.7801], ["Ta", 0.5796, 0.3964, 0.2477], ["O", 0.038, 0.1462, 0.3316], ["O", 0.8004, 0.6639, 0.3385], ["O", 0.3124, 0.9005, 0.7329], ["O", 0.6287, 0.8952, 0.1224], ["O", 0.7081, 0.0445, 0.5946], ["O", 0.9237, 0.3918, 0.3122], ["Mg", 0.5389, 0.1164, 0.5861], ["Mg", 0.9422, 0.7664, 0.3153], ["O", 0.5215, 0.0607, 0.7478], ["O", 0.8602, 0.7094, 0.6792], ["Mg", 0.6388, 0.3916, 0.5138], ["Ta", 0.9218, 0.6686, 0.0207], ["Ta", 0.4434, 0.6194, 0.5892], ["Ta", 0.7725, 0.9254, 0.4848], ["O", 0.7992, 0.7498, 0.9357], ["O", 0.0981, 0.6374, 0.0479], ["O", 0.745, 0.2571, 0.4924], ["O", 0.8358, 0.4998, 0.5509]]}, "run_times": ["r²SCAN and HSE06 on the channel in our DFT code, 2 runs (3 to 12 atoms): 22 to 28 s each on 16 vCPUs (AMD EPYC, Intel Xeon).", "melt, quench and vibrations of the glass with PET-MAD, 6 runs (110 atoms): 1,496 to 3,610 s each on 4 vCPUs (AMD EPYC).", "r²SCAN relaxation of the glass in our DFT code, 6 runs (110 atoms): 138 to 618 s each on 16 vCPUs (AMD EPYC, Intel Xeon).", "levels of the glass in our DFT code, once with HSE06 and twice with dielectric-dependent PBE0, 6 runs (110 atoms): 251 to 332 s each on 16 vCPUs (AMD EPYC).", "melt and quench of the film with PET-MAD, 16 runs (133 atoms): 2,240 to 2,686 s each on 4 vCPUs (AMD EPYC).", "relaxation of the sheet on the film with PET-MAD and D3, 16 runs (169 atoms): 433 to 660 s each on 4 vCPUs (AMD EPYC).", "r²SCAN+rVV10 relaxation of the stack in our DFT code, 16 runs (169 atoms): 65 to 116 s each on 16 vCPUs (AMD EPYC, Intel Xeon)."]}